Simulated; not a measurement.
{"formula": "Mg3Sn5", "space_group": "P4/mmm", "property": "orbital make-up of the electronic states", "method": {"name": "r²SCAN, with Löwdin's projections of the states", "program": "our DFT code", "known_error": "In our tests on 61 crystals, our DFT code and VASP agreed within 0.05 eV on a centre and 1 point on a share nine times in ten, but another choice of orbitals often changes a share by 10 to 60% of itself, and typically moves a centre by 0.1 eV, or by 0.3 for an early metal's d and 0.7 for a metal's p."}, "notes": ["Our DFT code projects the states on free atoms' orbitals, made orthogonal by Löwdin's method, and our own script averages over energy, so counts and shares are approximate.", "A shell's centre is the mean energy of the middle 80% of its filled states, over all its element's atoms, and its marks are the means around their 10% and 90% points. Its count includes its share of the bonds, so a formally empty shell has one too.", "Energies are from the Fermi level, and states are counted down to −17 eV. A shell may have gaps between its marks, so its centre is a mean and needn't be a level. Weight in a distant band can pull a mark far out, and the centre too.", "Densities of states are of both spins, and are converged to about 5%, except beside narrow peaks and in dips. Those at the Fermi level are averaged over about 0.1 eV, so beside a steep edge they take in its tail.", "The rest of the states lies in shells that aren't named, such as most elements' outer s, or in no orbital, as between the atoms. Most metals' empty p shells aren't projected on, so their neighbours' counts and shares take in part of that weight.", "These states are calculated without spin–orbit coupling, which would split Sn 5p.", "The remaining notes are on the crystal's structure and ground state.", "r²SCAN puts grey tin, the reference for Sn, about 0.1 eV per atom too far below white tin, the metal (against the real difference in Mehl et al., arXiv:2010.07168). So a metal's formation energy can be about 0.1 eV too high for each Sn atom, as our fit to measured intermetallics also finds, with a wide scatter. That changes its energy above the hull only where elemental Sn is a competing phase."], "structure": {"cell": {"a": 3.365, "c": 17.282}, "sites": [["Mg", "1a", 0, 0, 0], ["Mg", "2h", 0.5, 0.5, 0.3807], ["Sn", "1b", 0, 0, 0.5], ["Sn", "2g", 0, 0, 0.2616], ["Sn", "2h", 0.5, 0.5, 0.1202]], "relaxed_in": "r²SCAN", "starting_structure": "a calculated one from the Alexandria database"}, "values": {"filled_shells": {"Sn 5s": {"electrons_per_atom": 1.8, "centre_eV": -6.82, "lower_mark_eV": -9.7, "upper_mark_eV": -1.9}, "Sn 5p": {"electrons_per_atom": 2.9, "centre_eV": -3.03, "lower_mark_eV": -7.5, "upper_mark_eV": -0.6}}, "states_at_the_fermi_level_per_eV_per_atom": 0.46, "mean_states_per_eV_per_atom_in_ranges_from_the_fermi_level": {"−1.5 to 0 eV": 0.43, "−0.3 to 0 eV": 0.45, "0 to 0.3 eV": 0.42, "0 to 1.5 eV": 0.45}, "shares_at_the_fermi_level_percent": {"Sn 5p": 72, "Sn 5s": 10, "the rest": 17}, "states_at_the_fermi_level_per_eV_per_atom_of_its_element": {"Sn 5s": 0.076, "Sn 5p": 0.53}}, "ground_state": {"method": "r²SCAN", "program": "our DFT code", "energy_above_hull_meV_per_atom": 164, "magnetic_order": "none"}, "notes_on_the_results": {"notes": ["Within 1.5 eV of the Fermi level the density of states, per eV and atom and averaged over about 0.1 eV, is highest (0.51) at +0.80 eV. Within 1.5 eV of the Fermi level it is lowest (0.40) at −1.05 eV."]}, "run_times": {"this_property": ["Our DFT code, r²SCAN single point with density of states (8 atoms, 363 k-points, 1,600-point k-mesh for the density of states): 24 s on 16 vCPUs (Intel Xeon)."]}}